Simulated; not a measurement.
{"series": "HfO2 with n Si on cation sites and n Sn on cation sites, in a cell of 32 formula units, stress-free", "what_changes": "the number n", "about": "These values are gathered from the members' own records, and the series may have further members that aren't given here. A pair of members is compared in the methods that have both. The methods disagree on it if two put it in opposite orders, each by more than any stated margin, and it's otherwise too close to tell if one is within that margin. Signs are counted likewise. A percentage is null where the mean size is within the margin. Agreement between methods doesn't show that they're right.", "quantities": [{"quantity": "the monoclinic (P2₁/c) phase's energy over the polar phase's, in meV per formula unit", "methods_and_checks": ["DFT, from structures that the learned potential PET-MAD proposed. Each semilocal functional has its own relaxations, and any other method is a single point on those of r²SCAN+rVV10. The nearest checks against measurements follow, for r²SCAN+rVV10. The tetragonal phase's energy over the monoclinic's at 0 K, against the heats of that change in hot HfO2 and ZrO2: 28% too high on 2 values (mark 30%); the change is 98% off. This missed our marks. Whether the dopants with which one lab found a high remanent polarisation (Y, La, Sr, Ba, Nd, Sm and Er) favour polar over monoclinic HfO2, at 6.25%, more than those with a low one (Al, Ga, In, Mg, Co and Ni): 42 of 42 pairs go the right way. This met our marks. The order within either group wasn't tested. Which way HfO2's phases move with more Y, Sr, Ba, Mg or Ce, against experiment: 5 of 6 go the right way. This met our marks. The wrong one is Mg's."], "members": [{"member": "n = 0 (Hf32O64)", "r²SCAN+rVV10": -44.2, "r²SCAN": -61.7, "PBEsol": -60.8, "LDA": -49.6, "HSE06": -69.3, "RPA@r²SCAN": -45.1}, {"member": "n = 1 (Hf30SiSnO64)", "r²SCAN+rVV10": -39.6, "r²SCAN": -56.3, "PBEsol": -55.2, "LDA": -45.4, "HSE06": -65.8}, {"member": "n = 2 (Hf28Si2Sn2O64)", "note": "Its own record lists a doubt. The cell that is listed as the polar phase is strongly distorted, and lies 33% of the way to the tetragonal phase.", "r²SCAN": -38.4, "PBEsol": -44.7, "LDA": -40.0, "HSE06": -44.6}]}, {"quantity": "the tetragonal (P4₂/nmc) phase's energy over the polar phase's, in meV per formula unit", "methods_and_checks": ["DFT, from structures that the learned potential PET-MAD proposed. Each semilocal functional has its own relaxations, and any other method is a single point on those of r²SCAN+rVV10. The nearest checks against measurements follow, for r²SCAN+rVV10. The tetragonal phase's energy over the monoclinic's at 0 K, against the heats of that change in hot HfO2 and ZrO2: 28% too high on 2 values (mark 30%); the change is 98% off. This missed our marks. Whether the dopants with which one lab found a high remanent polarisation (Y, La, Sr, Ba, Nd, Sm and Er) favour polar over monoclinic HfO2, at 6.25%, more than those with a low one (Al, Ga, In, Mg, Co and Ni): 42 of 42 pairs go the right way. This met our marks. The order within either group wasn't tested. Which way HfO2's phases move with more Y, Sr, Ba, Mg or Ce, against experiment: 5 of 6 go the right way. This met our marks. The wrong one is Mg's."], "members": [{"member": "n = 0 (Hf32O64)", "r²SCAN+rVV10": 81.3, "r²SCAN": 82.7, "PBEsol": 75.3, "LDA": 68.3, "HSE06": 77.2, "RPA@r²SCAN": 74.4}, {"member": "n = 1 (Hf30SiSnO64)", "note": "Its own record lists a doubt. The cell that is listed as tetragonal is so only on average. It has distorted with the cell's own period, and only 50% of the Hf and Zr that could have eight bonds keep them. An undistorted tetragonal phase would lie higher.", "r²SCAN+rVV10": 16.8, "r²SCAN": 16.0, "PBEsol": 18.0, "LDA": 16.1, "HSE06": 11.3}, {"member": "n = 2 (Hf28Si2Sn2O64)", "note": "Its own record lists a doubt. The cell that is listed as the polar phase is strongly distorted, and lies 33% of the way to the tetragonal phase. The cell that is listed as tetragonal is so only on average. It has distorted with the cell's own period, and only 54% of the Hf and Zr that could have eight bonds keep them. An undistorted tetragonal phase would lie higher.", "r²SCAN": -32.9, "PBEsol": -29.6, "LDA": -31.3, "HSE06": -30.3}]}, {"quantity": "the polar phase's gap, in eV", "methods_and_checks": ["DFT, from structures that the learned potential PET-MAD proposed. Each semilocal functional has its own relaxations, and any other method is a single point on those of r²SCAN+rVV10. The gap counts a defect's level. The nearest checks against measurements follow. The HSE06 gap, against a film of Hf0.5Zr0.5O2: 6% too high on 1 value (mark 10%). This met our marks."], "members": [{"member": "n = 0 (Hf32O64)", "r²SCAN+rVV10": 4.98, "r²SCAN": 4.98, "PBEsol": 4.38, "LDA": 4.37, "HSE06": 6.14, "G₀W₀@r²SCAN": 6.47}, {"member": "n = 1 (Hf30SiSnO64)", "r²SCAN+rVV10": 4.48, "r²SCAN": 4.54, "PBEsol": 3.75, "LDA": 3.78, "HSE06": 5.6}, {"member": "n = 2 (Hf28Si2Sn2O64)", "note": "Its own record lists a doubt. The cell that is listed as the polar phase is strongly distorted, and lies 33% of the way to the tetragonal phase.", "r²SCAN+rVV10": 4.65, "r²SCAN": 4.73, "PBEsol": 3.93, "LDA": 3.91, "HSE06": 5.76}], "agreement": {"margin": 0.03, "all methods": {"on_each_member's_sign": {"agree": 3, "disagree": 0}, "on_each_pair's_order": {"agree": 3, "disagree": 0}}, "r²SCAN against r²SCAN+rVV10": {"on_each_member's_sign": {"agree": 3, "disagree": 0}, "on_each_pair's_order": {"agree": 3, "disagree": 0}, "mean_difference": 0.0467, "mean_absolute_difference_as_percent_of_the_mean_size": 1.0, "mean_absolute_difference_in_changes_between_members_as_percent_of_their_mean_size": 16.0}, "PBEsol against r²SCAN+rVV10": {"on_each_member's_sign": {"agree": 3, "disagree": 0}, "on_each_pair's_order": {"agree": 3, "disagree": 0}, "mean_difference": -0.683, "mean_absolute_difference_as_percent_of_the_mean_size": 14.5, "mean_absolute_difference_in_changes_between_members_as_percent_of_their_mean_size": 26.0}, "LDA against r²SCAN+rVV10": {"on_each_member's_sign": {"agree": 3, "disagree": 0}, "on_each_pair's_order": {"agree": 3, "disagree": 0}, "mean_difference": -0.683, "mean_absolute_difference_as_percent_of_the_mean_size": 14.5, "mean_absolute_difference_in_changes_between_members_as_percent_of_their_mean_size": 26.0}, "HSE06 against r²SCAN+rVV10": {"on_each_member's_sign": {"agree": 3, "disagree": 0}, "on_each_pair's_order": {"agree": 3, "disagree": 0}, "mean_difference": 1.13, "mean_absolute_difference_as_percent_of_the_mean_size": 24.0, "mean_absolute_difference_in_changes_between_members_as_percent_of_their_mean_size": 10.0}}}, {"quantity": "the barrier to uniform reversal by the tetragonal structure, in meV per formula unit", "methods_and_checks": ["DFT, from structures that the learned potential PET-MAD proposed. Each semilocal functional has its own relaxations, and any other method is a single point on those of r²SCAN+rVV10. A barrier is its top over the starting state, so it leaves out the larger climb from any lower structure on the way. Barriers have no measured values. The nearest checks against measurements follow, for r²SCAN+rVV10. The steepest slope of a uniform reversal's energy against its polarisation, on the route where it's least, against the coercive fields along c of (111) HfO2 films with Ce, Y or Zr: 7.7 times as large on 5 values (mark 50%). This missed our marks. Films switch by nuclei and moving walls."], "members": [{"member": "n = 0 (Hf32O64)", "r²SCAN+rVV10": 85.6, "r²SCAN": 84.6, "PBEsol": 79.8, "LDA": 78.9, "HSE06": 80.2, "RPA@r²SCAN": 83.9}, {"member": "n = 1 (Hf30SiSnO64)", "r²SCAN+rVV10": 46.5, "r²SCAN": 42.5, "PBEsol": 48.0, "LDA": 52.9, "HSE06": 40.0}, {"member": "n = 2 (Hf28Si2Sn2O64)", "note": "Its own record lists a doubt. The cell that is listed as the polar phase is strongly distorted, and lies 33% of the way to the tetragonal phase. In r²SCAN+rVV10 the band by the tetragonal structure passes through a structure 35 meV per formula unit below both polar states. The barrier that is given counts from the start, and the climb out of that structure is larger.", "r²SCAN": 19.4, "PBEsol": 21.9, "LDA": 23.9, "HSE06": 23.2}]}, {"quantity": "the barrier to uniform reversal across the cation planes, in meV per formula unit", "methods_and_checks": ["DFT, from structures that the learned potential PET-MAD proposed. Each semilocal functional has its own relaxations, and any other method is a single point on those of r²SCAN+rVV10. A barrier is its top over the starting state, so it leaves out the larger climb from any lower structure on the way. Barriers have no measured values. The nearest checks against measurements follow, for r²SCAN+rVV10. The steepest slope of a uniform reversal's energy against its polarisation, on the route where it's least, against the coercive fields along c of (111) HfO2 films with Ce, Y or Zr: 7.7 times as large on 5 values (mark 50%). This missed our marks. Films switch by nuclei and moving walls."], "members": [{"member": "n = 0 (Hf32O64)", "r²SCAN+rVV10": 167.7, "r²SCAN": 182.0, "PBEsol": 170.5, "LDA": 166.2, "HSE06": 200.1, "RPA@r²SCAN": 180.2}, {"member": "n = 1 (Hf30SiSnO64)", "r²SCAN+rVV10": 179.9, "r²SCAN": 192.9, "PBEsol": 176.0, "LDA": 168.8, "HSE06": 209.0}, {"member": "n = 2 (Hf28Si2Sn2O64)", "note": "Its own record lists a doubt. The cell that is listed as the polar phase is strongly distorted, and lies 33% of the way to the tetragonal phase.", "r²SCAN": 194.6, "PBEsol": 177.1, "LDA": 169.8, "HSE06": 210.8}]}, {"quantity": "the barrier on the lowest free path found, in meV per formula unit", "methods_and_checks": ["DFT, from structures that the learned potential PET-MAD proposed. Each semilocal functional has its own relaxations, and any other method is a single point on those of r²SCAN+rVV10. A barrier is its top over the starting state, so it leaves out the larger climb from any lower structure on the way. On a free path the rows of atoms needn't reverse in step, so its barrier depends on the cell's size. The main method is r²SCAN+rVV10. The other methods have only the saddle that is highest in the main one. Barriers have no measured values. The nearest checks against measurements follow, for r²SCAN+rVV10. The steepest slope of a uniform reversal's energy against its polarisation, on the route where it's least, against the coercive fields along c of (111) HfO2 films with Ce, Y or Zr: 7.7 times as large on 5 values (mark 50%). This missed our marks. Films switch by nuclei and moving walls."], "members": [{"member": "n = 0 (Hf32O64)", "r²SCAN+rVV10": 60.9, "r²SCAN": 65.4, "PBEsol": 60.0, "LDA": 59.7}, {"member": "n = 1 (Hf30SiSnO64)", "r²SCAN+rVV10": 35.4, "PBEsol": 36.9, "LDA": 37.8}, {"member": "n = 2 (Hf28Si2Sn2O64)", "note": "Its own record lists a doubt. The cell that is listed as the polar phase is strongly distorted, and lies 33% of the way to the tetragonal phase. In PET-MAD the free path passes through a structure 20 meV per formula unit below both polar states. The barrier that is given counts from the start, and the climb out of that structure is larger. The structure found as the free path's top lies no higher than an end of its path in LDA (-1.7 meV per formula unit) and HSE06 (-6.7 meV per formula unit), so it's no top there, and isn't given as a barrier. The free path's top lies at 0.11 eV a cell in PET-MAD and 0.51 in r²SCAN+rVV10, where an atom has moved 0.23 Å from the path. So the search is a poor guide here, and it wasn't tested that this saddle still joins the two states.", "r²SCAN": 4.7, "PBEsol": 15.5}]}, {"quantity": "the polarisation that reverses by the tetragonal structure, in μC/cm²", "methods_and_checks": ["DFT, from structures that the learned potential PET-MAD proposed. Each semilocal functional has its own relaxations, and any other method is a single point on those of r²SCAN+rVV10. The nearest checks against measurements follow, for r²SCAN+rVV10. The polarisation by the tetragonal route, against spontaneous ones inferred from Y-doped HfO2 films: 12% off on 3 values (mark 20%). This met our marks. That polarisation, against √3 times the remanent one of (111) HfO2 films with Ce, Y or Zr: 2.1 times as large on 5 values (mark 20%); the changes are 46% off; 2 of 2 go the right way. This missed our marks. A remanent value counts only the part of a film that is polar and switches."], "members": [{"member": "n = 0 (Hf32O64)", "r²SCAN+rVV10": 53.9, "r²SCAN": 52.2, "PBEsol": 54.4, "LDA": 56.9}, {"member": "n = 1 (Hf30SiSnO64)", "r²SCAN+rVV10": 48.9, "r²SCAN": 46.4, "PBEsol": 49.5, "LDA": 52.3}, {"member": "n = 2 (Hf28Si2Sn2O64)", "note": "Its own record lists a doubt. The cell that is listed as the polar phase is strongly distorted, and lies 33% of the way to the tetragonal phase.", "r²SCAN": 27.1, "PBEsol": 35.1, "LDA": 39.6}]}, {"quantity": "the polarisation that reverses across the cation planes, in μC/cm²", "methods_and_checks": ["DFT, from structures that the learned potential PET-MAD proposed. Each semilocal functional has its own relaxations, and any other method is a single point on those of r²SCAN+rVV10. The nearest checks against measurements follow, for r²SCAN+rVV10. The polarisation by the tetragonal route, against spontaneous ones inferred from Y-doped HfO2 films: 12% off on 3 values (mark 20%). This met our marks. That polarisation, against √3 times the remanent one of (111) HfO2 films with Ce, Y or Zr: 2.1 times as large on 5 values (mark 20%); the changes are 46% off; 2 of 2 go the right way. This missed our marks. A remanent value counts only the part of a film that is polar and switches."], "members": [{"member": "n = 0 (Hf32O64)", "r²SCAN+rVV10": 68.2, "r²SCAN": 69.3, "PBEsol": 67.7, "LDA": 67.4}, {"member": "n = 1 (Hf30SiSnO64)", "r²SCAN+rVV10": 74.4, "r²SCAN": 76.6, "PBEsol": 74.0, "LDA": 73.0}, {"member": "n = 2 (Hf28Si2Sn2O64)", "note": "Its own record lists a doubt. The cell that is listed as the polar phase is strongly distorted, and lies 33% of the way to the tetragonal phase.", "r²SCAN": 93.8, "PBEsol": 86.7, "LDA": 84.8}]}]}